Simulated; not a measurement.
{"formula": "Sb2O5", "space_group": "C2/c", "property": "orbital make-up of the electronic states", "method": {"name": "r²SCAN, with Löwdin's projections of the states", "program": "our DFT code", "known_error": "In our tests on 61 crystals, our DFT code and VASP agreed within 0.05 eV on a centre and 1 point on a share nine times in ten, but another choice of orbitals often changes a share by 10 to 60% of itself, and typically moves a centre by 0.1 eV, or by 0.3 for an early metal's d and 0.7 for a metal's p."}, "notes": ["Our DFT code projects the states on free atoms' orbitals, made orthogonal by Löwdin's method, and our own script averages over energy, so counts and shares are approximate.", "A shell's centre is the mean energy of the middle 80% of its filled states, over all its element's atoms, and its marks are the means around their 10% and 90% points. Its count includes its share of the bonds, so a formally empty shell has one too.", "What a shell has below the lowest energy that is counted, as in the 2s bands of N, O and F, is left out, so its count can be short.", "Energies are from the valence-band top, and states are counted down to −12 eV, or −17 for Sb 5s. A shell may have gaps between its marks, so its centre is a mean and needn't be a level. Weight in a distant band can pull a mark far out, and the centre too.", "The shares of the highest filled and the lowest empty state are means over any states that are degenerate with them. Those within 0.3 eV can differ, since a flatter band nearby can outweigh that state.", "The rest of the states lies in shells that aren't named, such as most elements' outer s, or in no orbital, as between the atoms.", "These states are calculated without spin–orbit coupling, which would split Sb 5p.", "The remaining notes are on the crystal's structure and ground state.", "The gap in r²SCAN is typically 20 to 30% too narrow, by our tests."], "structure": {"cell": {"a": 12.697, "b": 4.807, "c": 5.447, "beta": 103.74}, "sites": [["Sb", "8f", 0.1381, 0.241, 0.2805], ["O", "4e", 0, 0.4191, 0.25], ["O", "8f", 0.1029, 0.0848, 0.951], ["O", "8f", 0.2026, 0.4209, 0.6234]], "relaxed_in": "r²SCAN", "starting_structure": "a measured one from the Crystallography Open Database"}, "values": {"filled_shells": {"Sb 5s": {"electrons_per_atom": 0.7, "centre_eV": -8.43, "lower_mark_eV": -9.8, "upper_mark_eV": -5.3}, "Sb 5p": {"electrons_per_atom": 1.1, "centre_eV": -4.9, "lower_mark_eV": -7.2, "upper_mark_eV": -2.5}, "O 2p": {"electrons_per_atom": 5.0, "centre_eV": -2.47, "lower_mark_eV": -6.5, "upper_mark_eV": -0.4}}, "shares_within_0.3_eV_of_the_valence_band_top_percent": {"O 2p": 98, "Sb 5p": 1, "the rest": 2}, "shares_within_0.3_eV_of_the_conduction_band_bottom_percent": {"Sb 5s": 45, "O 2p": 33, "Sb 5p": 3, "the rest": 19}, "shares_of_the_highest_filled_state_percent": {"O 2p": 98, "the rest": 2}, "shares_of_the_lowest_empty_state_percent": {"Sb 5s": 47, "O 2p": 30, "Sb 5p": 3, "the rest": 20}}, "ground_state": {"method": "r²SCAN", "program": "our DFT code", "energy_above_hull_meV_per_atom": 0, "magnetic_order": "none"}, "run_times": {"this_property": ["Our DFT code, r²SCAN single point with density of states (14 atoms, 180 k-points, 1,859-point k-mesh for the density of states): 26 s on 16 vCPUs (AMD EPYC)."]}}